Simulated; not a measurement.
{"formula": "LiSrN", "space_group": "P4_2/mmc", "property": "Seebeck coefficient against doping and temperature", "of": {"carriers": "holes"}, "method": {"name": "Boltzmann equation at a constant relaxation time, on HSE06's bands with spin–orbit coupling, as our own script fitted them to its levels and r²SCAN's", "program": "The DFT code and BoltzTraP2 26.3.1", "known_error": "In our tests on 16 doped crystals with gaps under 1 eV in r²SCAN, it missed 66 measured coefficients by 20 μV/K in the median, and nine in ten by under 70."}, "notes": ["BoltzTraP2 interpolated the bands from 112 k-points that symmetry leaves distinct, and misses further points near the edges by about 1 meV.", "Each mass is that of one parabolic band with as many holes and the same conductivity or Seebeck coefficient.", "The values without an axis are for grains of all orientations side by side.", "While one sign of carrier conducts, the coefficient depends on how the relaxation time changes with energy, and not on its length. The second set of values has scattering in proportion to the density of states, which in doped crystals missed measurements by more, nearly always falling short, and sometimes had the wrong sign.", "Doping only moves the Fermi level in the static crystal's bands, which is crude at 10²¹ per cm³. Phonon drag and polarons are left out, and whether the crystal can be so doped or so heated isn't calculated."], "caution": "Some of these results are doubtful; see the notes after them.", "structure": {"cell": {"a": 3.911, "c": 7.059}, "sites": [["Li", "2a", 0, 0, 0], ["Sr", "2f", 0.5, 0.5, 0.25], ["N", "2c", 0, 0.5, 0]], "relaxed_in": "r²SCAN", "starting_structure": "a calculated one from the Materials Project"}, "values": {"net_doping_per_cm3": [1e+18, 1e+19, 1e+20, 1e+21], "seebeck_coefficient_microvolt_per_K": {"300 K": [566, 369, 182, 49], "600 K": [658, 460, 266, 104], "900 K": [686, 525, 330, 159]}, "seebeck_coefficient_with_scattering_by_density_of_states_microvolt_per_K": {"300 K": [511, 315, 137, 14], "600 K": [599, 401, 208, 39], "900 K": [205, 446, 256, 74]}, "seebeck_coefficient_by_axis_microvolt_per_K": {"a": {"300 K": [564, 366, 180, 55], "600 K": [663, 465, 273, 125], "900 K": [690, 545, 352, 188]}, "c": {"300 K": [568, 370, 184, 45], "600 K": [654, 456, 262, 91], "900 K": [683, 511, 315, 136]}}, "conductivity_over_relaxation_time_1e18_per_ohm_m_s": {"300 K": [0.018, 0.18, 1.8, 15], "600 K": [0.016, 0.16, 1.6, 13], "900 K": [0.014, 0.14, 1.3, 11]}, "conductivity_over_relaxation_time_by_axis_1e18_per_ohm_m_s": {"a": {"300 K": [0.01, 0.1, 1.0, 8.3], "600 K": [0.0093, 0.093, 0.91, 7.9], "900 K": [0.0084, 0.081, 0.8, 7.2]}, "c": {"300 K": [0.034, 0.34, 3.4, 28], "600 K": [0.031, 0.31, 3.0, 24], "900 K": [0.025, 0.24, 2.4, 19]}}, "undoped_seebeck_coefficient_microvolt_per_K": {"600 K": -705, "900 K": -503}, "undoped_seebeck_coefficient_with_scattering_by_density_of_states_microvolt_per_K": {"600 K": -967, "900 K": -652}, "undoped_seebeck_coefficient_by_axis_microvolt_per_K": {"a": {"600 K": -812, "900 K": -561}, "c": {"600 K": -577, "900 K": -431}}, "undoped_conductivity_over_relaxation_time_1e18_per_ohm_m_s": {"600 K": 8e-05, "900 K": 0.0061}, "undoped_conductivity_over_relaxation_time_by_axis_1e18_per_ohm_m_s": {"a": {"600 K": 6.6e-05, "900 K": 0.0051}, "c": {"600 K": 0.00011, "900 K": 0.0082}}, "undoped_carriers_of_each_sign_per_cm3": {"600 K": 710000000000000.0, "900 K": 5.7e+16}, "fermi_level_below_the_valence_band_top_eV": {"300 K": [-0.1, -0.04, 0.03, 0.19], "600 K": [-0.27, -0.15, -0.02, 0.16], "900 K": [-0.46, -0.28, -0.1, 0.12]}, "conductivity_mass_in_electron_masses": {"300 K": [1.5, 1.5, 1.6, 1.9], "600 K": [1.7, 1.7, 1.7, 2.1], "900 K": [2.1, 2.1, 2.1, 2.5]}, "seebeck_mass_in_electron_masses": {"300 K": [1.8, 1.8, 1.8, 1.7], "600 K": [1.8, 1.8, 1.8, 1.9], "900 K": [2.0, 2.0, 2.0, 2.2]}, "highest_power_factor_over_relaxation_time_1e10_W_per_m_K2_s": {"300 K": 6.3, "600 K": 15, "900 K": 28}, "doping_at_that_power_factor_per_cm3": {"300 K": 2e+20, "600 K": 5e+20, "900 K": 1e+21}, "seebeck_coefficient_at_that_power_factor_microvolt_per_K": {"300 K": 139, "600 K": 149, "900 K": 159}, "gap_of_these_bands_eV": 1.14}, "ground_state": {"method": "r²SCAN", "program": "dft", "energy_above_hull_meV_per_atom": 0, "magnetic_order": "none"}, "notes_on_the_results": {"notes": ["The bands are r²SCAN's, corrected by a fit to HSE06's own levels at 63 k-points. Near the edges the fit misses a point that is left out of it by about 3 meV, on average.", "The bands have a gap of 1.14 eV, against a gap of 0.62 eV in r²SCAN with spin–orbit coupling.", "Within 0.3 eV of their top, the valence bands have maxima at M (one valley). Valleys with a barrier of under 15 meV between them count as one.", "The undoped crystal's own electrons and holes change the coefficient by 10 μV/K or more up to 10¹⁸ per cm³ at 900 K, and the second set's often at heavier doping and lower temperature too. Those values hang on the gap, and on giving electrons and holes the same relaxation time.", "The undoped values hang on the gap, and the coefficient above all on the assumption that electrons and holes have the same relaxation time. At 600 and 900 K they hold only for a perfect crystal, since a real one's defects can outnumber so few carriers. At 600 K the coefficient can be tens of μV/K off, since the sums count no state over 18 kT from the Fermi level. At 300 K the gap is too wide for the sums to give them.", "The highest power factor is sought among the dopings of 10¹⁷ to 10²¹ per cm³ that give the coefficient the carriers' own sign, and leave the Fermi level within 0.5 eV of the gap. At 900 K it is still rising at one of those limits.", "The remaining notes are on the crystal's structure and ground state.", "At its size, the gap in r²SCAN is typically 20 to 40% too narrow, by our tests, and can be under half the real one."]}, "run_times": {"this_property": ["r²SCAN+SOC single point with band energies, 2 runs (6 atoms, 192 k-points): 8 s (bands at 50 k-points) and 9 s (bands at 74 k-points) on 16 vCPUs (AMD EPYC).", "r²SCAN+SOC single point with band energies, 3 runs (6 atoms, 192 k-points): from 11 s (bands at 3 k-points) to 15 s (bands at 21 k-points) on 4 vCPUs (Intel Xeon), summing to 38 s.", "Gaussian-process model of a hybrid's correction to the bands, 3 runs: 1 to 2 s each on 4 vCPUs (AMD EPYC), summing to 4 s.", "HSE06+SOC single point with band energies, 2 runs (6 atoms, 64 k-points, light settings): 31 s (bands at 20 k-points) and 47 s (bands at 28 k-points) on 16 vCPUs.", "BoltzTraP2, band interpolation and Boltzmann transport (6 atoms, 5 bands, 112 irreducible k-points): 4 s on 4 vCPUs (AMD EPYC).", "BoltzTraP2, band interpolation and search for valleys (6 atoms, 5 bands, 112 irreducible k-points): 2 s on 4 vCPUs (AMD EPYC).", "Together these used 29 vCPU-minutes."]}}